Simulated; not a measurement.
{"formula": "RuZn3", "space_group": "I4/mmm", "property": "magnetic ordering temperature, exchange couplings and magnons", "method": {"name": "r²SCAN linear response, with a classical Monte Carlo", "program": "The DFT code and UppASD 6.0.2"}, "notes": ["The spins are turned slightly, with all the electrons free to relax, and the energy is mapped on E = −Σ J e·e over pairs of unit vectors, so a positive J favours parallel spins.", "The Curie–Weiss temperature is much rougher than an ordering temperature, and can have the wrong sign where couplings compete.", "A coupling's neighbours are the number of such pairs that an atom of its first site has, on average.", "The remaining notes are on the crystal's structure and ground state.", "r²SCAN can give a metal moments that are too large, or that the real one lacks, and can choose the wrong order."], "caution": "Some of these results are doubtful; see the notes after them.", "values": {"neel_temperature_K": 201, "mean_field_temperature_K": 353, "curie_weiss_temperature_K": 285, "model_keeps_the_order": true, "magnon_bandwidth_meV": 487, "fastest_magnon_speed_km_per_s": 24, "mean_spins_with_what_they_induce_μB": {"Ru": 0.76}, "chief_couplings": [{"pair": "Ru–Ru", "distance_Å": 3.71, "neighbours": 4, "spins": "parallel", "J_meV": 22.7}, {"pair": "Ru–Ru", "distance_Å": 3.73, "neighbours": 1, "spins": "opposed", "J_meV": -0.23}, {"pair": "Ru–Ru", "distance_Å": 4.87, "neighbours": 4, "spins": "opposed", "J_meV": -0.5}, {"pair": "Ru–Ru", "distance_Å": 5.26, "neighbours": 4, "spins": "parallel", "J_meV": -1.1}, {"pair": "Ru–Ru", "distance_Å": 5.26, "neighbours": 4, "spins": "opposed", "J_meV": 0.2}, {"pair": "Ru–Ru", "distance_Å": 7.16, "neighbours": 8, "spins": "opposed", "J_meV": -0.9}, {"pair": "Ru–Ru", "distance_Å": 7.43, "neighbours": 4, "spins": "parallel", "J_meV": -0.9}, {"pair": "Ru–Ru", "distance_Å": 8.31, "neighbours": 4, "spins": "opposed", "J_meV": 0.8}, {"pair": "Ru–Ru", "distance_Å": 8.31, "neighbours": 8, "spins": "parallel", "J_meV": 0.3}, {"pair": "Ru–Ru", "distance_Å": 11.15, "neighbours": 4, "spins": "parallel", "J_meV": -1.2}, {"pair": "Ru–Ru", "distance_Å": 11.15, "neighbours": 4, "spins": "opposed", "J_meV": 0.1}]}, "structure": {"cell": {"a": 3.714, "c": 15.666}, "sites": [["Ru", "4e", 0, 0, 0.1191], ["Zn", "4c", 0, 0.5, 0], ["Zn", "4d", 0, 0.5, 0.25], ["Zn", "4e", 0, 0, 0.3713]], "relaxed_in": "r²SCAN", "starting_structure": "a measured one from the Crystallography Open Database"}, "ground_state": {"method": "r²SCAN", "program": "dft", "energy_above_hull_meV_per_atom": 0, "magnetic_order": "antiferromagnetic"}, "notes_on_the_results": {"notes": ["In this calculation it is a metal.", "All of one atom's couplings add up to: Ru +91.2 meV. In such a sum each counts as positive where it favours this order. The model fades them out between 12 and 24 Å, and each sum is of the faded ones, though the chief couplings are given whole. In the model, parallel spins lie 8.7 meV per spin above this order, with the structure held.", "In the model this order is stable against every small turn, so no spiral, canting or other order lies lower.", "Moments this small change their size as they turn, which the model leaves out, so the temperatures may be wrong by a factor of two or more.", "The magnons are from linear spin-wave theory without anisotropy. The long waves' speed in the slowest direction couldn't be settled. The higher magnons would be broadened by the electrons' spin flips. The model holds these small moments at a fixed size, so its magnons may be far off.", "The response is on a k-mesh of 1,125 points, with a smearing of 0.1 eV.", "A metal's distant couplings converge slowly. In our test on 142 metals of up to 16 atoms, by the force theorem, a k-mesh 1.5 times as fine, with the couplings faded out by 36 Å, changed the mean-field temperature by a median 1%. It changed those stiffnesses and magnon speeds that we would give as values by a median 3%, and one in ten by over 14%, and it reversed the order's stability against small turns in 9 of the metals.", "The remaining notes are on the crystal's structure and ground state.", "Learned potentials relaxed some other structures of this formula and put them higher, and DFT didn't calculate them, so one may still be lower.", "The ground state leaves out spin–orbit coupling, which is strong on Ru, and can change or remove the moments, and with them the order and any gap."]}, "run_times": {"this_property": ["r²SCAN single point (8 atoms, 128 k-points, spin-polarised, light settings): 34 s on 4 vCPUs (Intel Xeon).", "r²SCAN single point with exchange couplings (8 atoms, 1,125 k-points, spin-polarised): 20 min on 8 vCPUs (Intel Xeon).", "UppASD, classical Heisenberg Monte Carlo temperature scan with the model's ground state and spin waves (2 spins and 1,057 couplings per cell, supercells of some thousands of spins): 9.0 min on 2 vCPUs (AMD EPYC).", "Together these used 2.9 vCPU-hours."]}}